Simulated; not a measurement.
{"formula": "Sc3Zn", "space_group": "Imma", "property": "magnetic ordering temperature, exchange couplings and magnons", "method": {"name": "r²SCAN linear response, with a classical Monte Carlo", "program": "The DFT code and UppASD 6.0.2"}, "notes": ["The spins are turned slightly, with all the electrons free to relax, and the energy is mapped on E = −Σ J e·e over pairs of unit vectors, so a positive J favours parallel spins.", "The Curie–Weiss temperature is much rougher than an ordering temperature, and can have the wrong sign where couplings compete.", "A coupling's neighbours are the number of such pairs that an atom of its first site has, on average.", "An element's sites are numbered as they come in the structure."], "caution": "Some of these results are doubtful; see the notes after them.", "structure": {"cell": {"a": 6.31, "b": 8.716, "c": 6.235}, "sites": [["Sc", "4e", 0, 0.25, 0.0832], ["Sc", "8g", 0.25, 0.5427, 0.25], ["Zn", "4e", 0, 0.25, 0.5073]], "relaxed_in": "r²SCAN", "starting_structure": "a calculated one from the Alexandria database"}, "values": {"curie_temperature_K": 55, "mean_field_temperature_K": 79, "curie_weiss_temperature_K": 79, "model_keeps_the_order": true, "magnon_bandwidth_meV": 238, "spin_wave_stiffness_meV_Å2": 318, "exchange_stiffness_pJ_per_m": 1.1, "mean_spins_with_what_they_induce_μB": {"Sc2": 0.36}, "chief_couplings": [{"pair": "Sc2–Sc2", "distance_Å": 3.16, "neighbours": 2, "J_meV": 6.21}, {"pair": "Sc2–Sc2", "distance_Å": 3.21, "neighbours": 2, "J_meV": 2.76}, {"pair": "Sc2–Sc2", "distance_Å": 3.61, "neighbours": 1, "J_meV": 1.7}, {"pair": "Sc2–Sc2", "distance_Å": 4.5, "neighbours": 2, "J_meV": -1.71}, {"pair": "Sc2–Sc2", "distance_Å": 4.5, "neighbours": 2, "J_meV": 1.26}, {"pair": "Sc2–Sc2", "distance_Å": 4.8, "neighbours": 2, "J_meV": -0.56}, {"pair": "Sc2–Sc2", "distance_Å": 5.1, "neighbours": 1, "J_meV": 0.71}, {"pair": "Sc2–Sc2", "distance_Å": 5.36, "neighbours": 4, "J_meV": 0.3}]}, "ground_state": {"method": "r²SCAN", "program": "dft", "energy_above_hull_meV_per_atom": 65, "magnetic_order": "ferromagnetic", "kind_of_order_is_decided_in_this_method": false}, "notes_on_the_results": {"notes": ["No d or f shell in it has a moment of over 0.25 μB, so the model takes the atoms with the largest moments for its spins. Such moments needn't act as rigid spins, so its temperatures may be far off.", "In this calculation it is a metal. The moment on Sc1 (0.16 μB) counts as induced, and not as a spin. Induced moments are by Hirshfeld's partitioning.", "All of one atom's couplings add up to: Sc2 +20.4 meV. The model fades them out between 12 and 24 Å, and each sum is of the faded ones, though the chief couplings are given whole.", "In the model this order is stable against every small turn, so no spiral, canting or other order lies lower.", "Moments this small change their size as they turn, which the model leaves out, so the temperatures may be wrong by a factor of two or more. Couplings that oppose this order cancel 36% of those that favour it. The Monte Carlo's figure is sensitive to errors in that share.", "The magnons are from linear spin-wave theory without anisotropy. Their stiffness is the geometric mean of three principal values that run from 210 to 430 meV Å². The higher magnons would be broadened by the electrons' spin flips. The model holds these small moments at a fixed size, so its magnons may be far off.", "The response is on a k-mesh of 512 points, with a smearing of 0.1 eV.", "A metal's distant couplings converge slowly. In our test on 142 metals of up to 16 atoms, by the force theorem, a k-mesh 1.5 times as fine, with the couplings faded out by 36 Å, changed the mean-field temperature by a median 1%. It changed those stiffnesses and magnon speeds that we would give as values by a median 3%, and one in ten by over 14%, and it reversed the order's stability against small turns in 9 of the metals.", "The remaining notes are on the crystal's structure and ground state.", "The magnetic order is undecided, since the lowest states are too close to rank with confidence. DFT often gives a metal weak moments that the real one lacks, so this one's may not be real."]}, "run_times": {"this_property": ["r²SCAN single point (8 atoms, 108 k-points, spin-polarised, light settings): 12 s on 4 vCPUs (Intel Xeon).", "r²SCAN single point with exchange couplings (8 atoms, 8×8×8 k-mesh, spin-polarised): 12 min on 8 vCPUs (Intel Xeon).", "UppASD, classical Heisenberg Monte Carlo temperature scan with the model's ground state and spin waves (4 spins and 2,712 couplings per cell, supercells of some thousands of spins): 5.0 min on 4 vCPUs (AMD EPYC).", "Together these used 1.9 vCPU-hours."]}}